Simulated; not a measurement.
{"series": "Zr adatoms on faces of Ta", "what_changes": "the face", "about": "These values are gathered from the members' own records, and the series may have further members that aren't given here. A pair of members is compared in the methods that have both. The methods disagree on it if two put it in opposite orders, each by more than any stated margin, and it's otherwise too close to tell if one is within that margin. Signs are counted likewise. A percentage is null where the mean size is within the margin. Agreement between methods doesn't show that they're right.", "quantities": [{"quantity": "barrier for hopping, in the easiest direction, in eV", "methods_and_checks": ["Plane-wave PAW in the DFT code. Sites and paths were searched on a learned potential that was corrected to each member's first method, and were converged in every semilocal one, while any hybrid's values are single points. A barrier for hopping is the highest saddle on the lowest route that was found from the adatom's lowest site to a copy of it, less that site's energy. On flat faces, mostly of metals, r²SCAN+rVV10's barriers have a median error of 26% against 87 measurements, which misses our mark of 20%."], "members": [{"member": "Ta(100)", "note": "Its own record lists a doubt.", "r²SCAN+rVV10": 0.532, "PBEsol": 0.41, "RPBE": 0.462}, {"member": "Ta(110)", "r²SCAN+rVV10": 0.223, "PBEsol": 0.273, "RPBE": 0.286}], "agreement": {"margin": 0.02, "all methods": {"on_each_member's_sign": {"agree": 2, "disagree": 0}, "on_each_pair's_order": {"agree": 1, "disagree": 0}}, "PBEsol against r²SCAN+rVV10": {"on_each_member's_sign": {"agree": 2, "disagree": 0}, "on_each_pair's_order": {"agree": 1, "disagree": 0}, "mean_difference": -0.036, "mean_absolute_difference_as_percent_of_the_mean_size": 22.8, "mean_absolute_difference_in_changes_between_members_as_percent_of_their_mean_size": 55.7}, "RPBE against r²SCAN+rVV10": {"on_each_member's_sign": {"agree": 2, "disagree": 0}, "on_each_pair's_order": {"agree": 1, "disagree": 0}, "mean_difference": -0.0035, "mean_absolute_difference_as_percent_of_the_mean_size": 17.6, "mean_absolute_difference_in_changes_between_members_as_percent_of_their_mean_size": 43.0}}}, {"quantity": "adsorption energy, in eV", "methods_and_checks": ["Plane-wave PAW in the DFT code. Sites and paths were searched on a learned potential that was corrected to each member's first method, and were converged in every semilocal one, while any hybrid's values are single points. An adsorption energy is from the clean slab and the free atom, and is negative where the atom binds. Against 26 measured adsorption energies of metal atoms, nearly all on metals, r²SCAN+rVV10's median error is 26% (0.53 eV; always guessing the measured median gives 15%), and it binds too strongly in 21. That misses our mark of 10%."], "members": [{"member": "Ta(100)", "note": "Its own record lists a doubt.", "r²SCAN+rVV10": -5.55, "PBEsol": -6.323, "RPBE": -5.186}, {"member": "Ta(110)", "r²SCAN+rVV10": -5.696, "PBEsol": -6.405, "RPBE": -5.358}], "agreement": {"margin": 0.02, "all methods": {"on_each_member's_sign": {"agree": 2, "disagree": 0}, "on_each_pair's_order": {"agree": 1, "disagree": 0}}, "PBEsol against r²SCAN+rVV10": {"on_each_member's_sign": {"agree": 2, "disagree": 0}, "on_each_pair's_order": {"agree": 1, "disagree": 0}, "mean_difference": -0.741, "mean_absolute_difference_as_percent_of_the_mean_size": 13.2, "mean_absolute_difference_in_changes_between_members_as_percent_of_their_mean_size": 43.8}, "RPBE against r²SCAN+rVV10": {"on_each_member's_sign": {"agree": 2, "disagree": 0}, "on_each_pair's_order": {"agree": 1, "disagree": 0}, "mean_difference": 0.351, "mean_absolute_difference_as_percent_of_the_mean_size": 6.2, "mean_absolute_difference_in_changes_between_members_as_percent_of_their_mean_size": 17.8}}}]}